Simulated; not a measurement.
{"formula": "Sr2La4Bi3O2", "space_group": "I4/mmm", "property": "relaxed structure and formation energy", "method": {"name": "r²SCAN+rVV10", "program": "our DFT code"}, "notes": ["A learned potential took the relaxation's first steps, and DFT finished it. No distortion of lower symmetry was looked for, except any that an order of spins or orbitals brings, so the crystal may be unstable against one.", "The values with spin–orbit coupling rest on a further run, with no atom moved. All the others leave it out. In our tests on six compounds, our DFT code and VASP differed by 0.01 eV per atom on average in the coupling's effect on the formation energy.", "The hull is built from a list of measured and predicted phases of these elements, in the same method. Most of those were relaxed by a learned potential and then loosely by DFT, which in a few left the potential's cell as it was.", "Without spin–orbit coupling, which lowers free atoms of Tl, Pb, Bi and Po, the cohesive energy is too high.", "The states at the Fermi level are averaged over about 0.1 eV.", "A label such as Bi1 counts that element's sites, in the structure's order.", "Our list of phases has no other structure of this formula, so none was compared."], "structure": {"cell": {"a": 4.926, "c": 26.908}, "sites": [["Sr", "4e", 0, 0, 0.304], ["La", "8g", 0, 0.5, 0.0829], ["Bi", "2a", 0, 0, 0], ["Bi", "4e", 0, 0, 0.1757], ["O", "4e", 0, 0, 0.3992]], "relaxed_in": "r²SCAN+rVV10", "before_relaxation": {"source": "a calculated one from the Alexandria database", "space_group": "I4/mmm", "cell": {"a": 4.965, "c": 27.132}, "sites": [["Sr", "4e", 0, 0, 0.3044], ["La", "8g", 0, 0.5, 0.0827], ["Bi", "2a", 0, 0, 0], ["Bi", "4e", 0, 0, 0.1752], ["O", "4e", 0, 0, 0.4004]]}}, "values": {"formation_energy_eV_per_atom": -1.871, "energy_above_hull_meV_per_atom": 42, "cohesive_energy_eV_per_atom": 4.98, "band_gap_eV": 0.0, "states_at_fermi_level_per_eV_per_atom": 0.3, "unenhanced_sommerfeld_coefficient_mJ_per_K2_per_mol_of_atoms": 0.7, "density_g_per_cm3": 7.07, "volume_Å3_per_atom": 29.68, "magnetic_order": "none", "formation_energy_with_spin_orbit_eV_per_atom": -1.855, "band_gap_with_spin_orbit_eV": 0.0, "states_at_fermi_level_with_spin_orbit_per_eV_per_atom": 0.3, "dimensions_of_bonding": 3, "is_polar": false, "nearest_neighbours_Å": {"La–O": 2.51, "Sr–O": 2.56, "La–Bi": 3.32, "Sr–Bi": 3.45}, "neighbours": {"Sr": "1 O at 2.56 Å and 5 Bi (1 at 3.45 and 4 at 3.53 Å)", "La": "2 O at 2.51 Å (158° apart), 4 Bi (2 at 3.32 and 2 at 3.51 Å) and 4 La at 3.48 Å", "Bi1": "8 La at 3.32 Å [distorted cube]", "Bi2": "5 Sr (1 at 3.45 and 4 at 3.53 Å) and 4 La at 3.51 Å", "O": "4 La at 2.51 Å and 1 Sr at 2.56 Å [OLa₄Sr square pyramid]"}, "shortest_distances_of_other_pairs_Å": {"Sr–La": 3.92}, "lowest_mixture_of_other_formulas": [{"formula": "La9Bi5O5", "space_group": "P4/n", "share_of_atoms": 0.432, "formation_energy_eV_per_atom": -2.381, "structure_is_by_analogy": true}, {"formula": "Sr4Bi2O", "space_group": "I4mm", "share_of_atoms": 0.318, "formation_energy_eV_per_atom": -1.739, "structure_is_from": "the Materials Project"}, {"formula": "La2Bi", "space_group": "I4/mmm", "share_of_atoms": 0.204, "formation_energy_eV_per_atom": -0.93, "structure_is_from": "the Materials Project"}, {"formula": "LaO", "space_group": "Fm-3m", "share_of_atoms": 0.045, "formation_energy_eV_per_atom": -3.13, "structure_is_from": "the Materials Project"}], "energy_above_that_mixture_meV_per_atom": 42}, "notes_on_the_results": {"notes": ["The formation energy is relative to fcc Sr (ferromagnetic in r²SCAN+rVV10, unlike the real metal; the moments lower that metal by about 8 meV per Sr atom), double hcp La, rhombohedral Bi and O₂ molecules.", "No lower state came from starting with parallel or opposed spins."], "on_the_method": {"known_error": "On compounds with a large volume per atom in our tests, it missed measured formation enthalpies by 0.06 eV per atom and volumes by 1.7% on average. Its competing phases and elements may have used any of our builds. Put on one zero, their energies agreed within 0.13 meV per atom in nine of ten, but about one magnetic run in fifty ended in another state."}}, "run_times": {"relaxation_and_ground_state": ["The learned potential PET-MAD, first guess at the structure, which DFT may not use (11 atoms): 19 s on 4 vCPUs (AMD EPYC).", "Our DFT code, r²SCAN+rVV10 single point, 9 runs (11 atoms): from 9 s (100 k-points, light settings) to 81 s (100 k-points, spin-polarised, light settings) on 4 vCPUs (AMD EPYC), summing to 4.4 min.", "Our DFT code, r²SCAN+rVV10 single point, 3 runs (spin-polarised, light settings): from 9 s (11 atoms, 100 k-points) to 19 s (22 atoms, 64 k-points) on 16 vCPUs (AMD EPYC), summing to 39 s.", "Our DFT code, r²SCAN+rVV10 relaxation (11 atoms, 128 k-points, 7 steps): 13 s on 16 vCPUs (AMD EPYC).", "Our DFT code, r²SCAN+rVV10 single point with band energies (11 atoms, 128 k-points, bands at 91 k-points): 14 s on 16 vCPUs (AMD EPYC).", "Our DFT code, r²SCAN+rVV10 single point with density of states (11 atoms, 72 k-points, 576-point k-mesh for the density of states): 8 s on 16 vCPUs (AMD EPYC).", "Our DFT code, r²SCAN+rVV10+SOC single point with density of states (11 atoms, 72 k-points, 576-point k-mesh for the density of states): 33 s on 16 vCPUs (AMD EPYC).", "Together these used 47 vCPU-minutes."]}}